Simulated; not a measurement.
{"series": "Core levels of the products of the adsorption of the methylchlorosilanes on bare monoclinic HfO₂(-111)", "what_changes": "the number of Cl", "about": "These values are gathered from the members' own records, and the series may have further members that aren't given here. A pair of members is compared in the methods that have both. The methods disagree on it if two put it in opposite orders, each by more than any stated margin, and it's otherwise too close to tell if one is within that margin. Signs are counted likewise. A percentage is null where the mean size is within the margin. Agreement between methods doesn't show that they're right.", "quantities": [{"quantity": "Si 2p3/2 binding energy from the clean face's vacuum level, in eV", "methods_and_checks": ["Plane-wave PAW DFT in VASP 6.6.1, as the difference of total energies with and without a core hole, corrected on a surface for the hole's periodic images. Each functional takes the same structure, which r²SCAN+rVV10 in our DFT code relaxed, mostly from a learned potential's proposal. Each element's binding energies are tied to one measured line, so the functionals' agreement on their size shows little, and it's their changes between members that test them. The runs have a frozen core, and on our test molecules r²SCAN's 2p shifts of Al, Si, P and S were on average 6 to 7% larger than all-electron PySCF's, by up to 0.6 eV, and some metals' were off by as large a share or more. A small shift whose initial- and final-state parts nearly cancel can be off by a larger one. A member with unlike atoms of an element gives the sort that its note names. Unless the quantity names an element, that atom can be of another element from one member to the next, as the one that binds comes first. Outside metals each face has its own zero, its vacuum level, so a change of binding energy between faces includes that of their potentials, and spectra wouldn't show it as it stands. Members can differ in their site and coverage, and their own records have the known errors."], "members": [{"member": "SiMe2Cl2", "note": "2p3/2 of Si in C2H6ClSi, bonded to 2 C and Cl, and to O of the surface; its sort is unchecked against measurements", "r²SCAN": 107.22, "HSE06": 107.29, "PBEsol": 107.12}, {"member": "SiMeCl3", "note": "2p3/2 of Si in CH3Cl2Si, bonded to C and 2 Cl, and to O of the surface; its sort is unchecked against measurements", "r²SCAN": 108.26, "HSE06": 108.36, "PBEsol": 108.09}, {"member": "SiCl4", "note": "2p3/2 of Si in Cl3Si, bonded to 3 Cl, and to O of the surface; its sort is unchecked against measurements", "r²SCAN": 109.03, "HSE06": 109.13, "PBEsol": 108.78}], "agreement": {"margin": 0.1, "all methods": {"on_each_member's_sign": {"agree": 3, "disagree": 0}, "on_each_pair's_order": {"agree": 3, "disagree": 0}}, "HSE06 against r²SCAN": {"on_each_member's_sign": {"agree": 3, "disagree": 0}, "on_each_pair's_order": {"agree": 3, "disagree": 0}, "mean_difference": 0.09, "mean_absolute_difference_as_percent_of_the_mean_size": 0.1, "mean_absolute_difference_in_changes_between_members_as_percent_of_their_mean_size": 1.7}, "PBEsol against r²SCAN": {"on_each_member's_sign": {"agree": 3, "disagree": 0}, "on_each_pair's_order": {"agree": 3, "disagree": 0}, "mean_difference": -0.173, "mean_absolute_difference_as_percent_of_the_mean_size": 0.2, "mean_absolute_difference_in_changes_between_members_as_percent_of_their_mean_size": 8.3}}}, {"quantity": "shift of the named atom's line from the free molecule's, in eV", "methods_and_checks": ["Plane-wave PAW DFT in VASP 6.6.1, as the difference of total energies with and without a core hole, corrected on a surface for the hole's periodic images. Each functional takes the same structure, which r²SCAN+rVV10 in our DFT code relaxed, mostly from a learned potential's proposal. Each element's binding energies are tied to one measured line, so the functionals' agreement on their size shows little, and it's their changes between members that test them. The runs have a frozen core, and on our test molecules r²SCAN's 2p shifts of Al, Si, P and S were on average 6 to 7% larger than all-electron PySCF's, by up to 0.6 eV, and some metals' were off by as large a share or more. A small shift whose initial- and final-state parts nearly cancel can be off by a larger one. A member with unlike atoms of an element gives the sort that its note names. Unless the quantity names an element, that atom can be of another element from one member to the next, as the one that binds comes first. Outside metals each face has its own zero, its vacuum level, so a change of binding energy between faces includes that of their potentials, and spectra wouldn't show it as it stands. Members can differ in their site and coverage, and their own records have the known errors."], "members": [{"member": "SiMe2Cl2", "note": "2p3/2 of Si in C2H6ClSi, bonded to 2 C and Cl, and to O of the surface; counted from free SiMe2Cl2's Si bonded to 2 C and 2 Cl; its sort is unchecked against measurements", "r²SCAN": -0.84, "HSE06": -0.82, "PBEsol": -0.87}, {"member": "SiMeCl3", "note": "2p3/2 of Si in CH3Cl2Si, bonded to C and 2 Cl, and to O of the surface; counted from free SiMeCl3's Si bonded to C and 3 Cl; its sort is unchecked against measurements", "r²SCAN": -0.89, "HSE06": -0.86, "PBEsol": -0.92}, {"member": "SiCl4", "note": "2p3/2 of Si in Cl3Si, bonded to 3 Cl, and to O of the surface; counted from free SiCl4's Si bonded to 4 Cl; its sort is unchecked against measurements", "r²SCAN": -1.17, "HSE06": -1.15, "PBEsol": -1.2}], "agreement": {"margin": 0.1, "all methods": {"on_each_member's_sign": {"agree": 3, "disagree": 0}, "on_each_pair's_order": {"agree": 2, "disagree": 0, "too_close_to_tell": 1}}, "HSE06 against r²SCAN": {"on_each_member's_sign": {"agree": 3, "disagree": 0}, "on_each_pair's_order": {"agree": 2, "disagree": 0, "too_close_to_tell": 1}, "mean_difference": 0.0233, "mean_absolute_difference_as_percent_of_the_mean_size": 2.4, "mean_absolute_difference_in_changes_between_members_as_percent_of_their_mean_size": 3.0}, "PBEsol against r²SCAN": {"on_each_member's_sign": {"agree": 3, "disagree": 0}, "on_each_pair's_order": {"agree": 2, "disagree": 0, "too_close_to_tell": 1}, "mean_difference": -0.03, "mean_absolute_difference_as_percent_of_the_mean_size": 3.1, "mean_absolute_difference_in_changes_between_members_as_percent_of_their_mean_size": 0.0}}}, {"quantity": "Cl 2p3/2 binding energy from the clean face's vacuum level, in eV", "methods_and_checks": ["Plane-wave PAW DFT in VASP 6.6.1, as the difference of total energies with and without a core hole, corrected on a surface for the hole's periodic images. Each functional takes the same structure, which r²SCAN+rVV10 in our DFT code relaxed, mostly from a learned potential's proposal. Each element's binding energies are tied to one measured line, so the functionals' agreement on their size shows little, and it's their changes between members that test them. The runs have a frozen core, and on our test molecules r²SCAN's 2p shifts of Al, Si, P and S were on average 6 to 7% larger than all-electron PySCF's, by up to 0.6 eV, and some metals' were off by as large a share or more. A small shift whose initial- and final-state parts nearly cancel can be off by a larger one. A member with unlike atoms of an element gives the sort that its note names. Unless the quantity names an element, that atom can be of another element from one member to the next, as the one that binds comes first. Outside metals each face has its own zero, its vacuum level, so a change of binding energy between faces includes that of their potentials, and spectra wouldn't show it as it stands. Members can differ in their site and coverage, and their own records have the known errors."], "members": [{"member": "SiMe2Cl2", "note": "2p3/2 of Cl, bonded to 2 Hf of the surface; its sort is unchecked against measurements", "r²SCAN": 203.57, "HSE06": 203.56, "PBEsol": 203.63}, {"member": "SiMeCl3", "note": "2p3/2 of Cl, bonded to 2 Hf of the surface; its sort is unchecked against measurements", "r²SCAN": 203.58, "HSE06": 203.58, "PBEsol": 203.64}, {"member": "SiCl4", "note": "2p3/2 of Cl, bonded to 2 Hf of the surface; its sort is unchecked against measurements", "r²SCAN": 203.48, "HSE06": 203.48, "PBEsol": 203.54}], "agreement": {"margin": 0.1, "all methods": {"on_each_member's_sign": {"agree": 3, "disagree": 0}, "on_each_pair's_order": {"agree": 0, "disagree": 0, "too_close_to_tell": 3}}, "HSE06 against r²SCAN": {"on_each_member's_sign": {"agree": 3, "disagree": 0}, "on_each_pair's_order": {"agree": 0, "disagree": 0, "too_close_to_tell": 3}, "mean_difference": -0.00333, "mean_absolute_difference_as_percent_of_the_mean_size": 0.0, "mean_absolute_difference_in_changes_between_members_as_percent_of_their_mean_size": null}, "PBEsol against r²SCAN": {"on_each_member's_sign": {"agree": 3, "disagree": 0}, "on_each_pair's_order": {"agree": 0, "disagree": 0, "too_close_to_tell": 3}, "mean_difference": 0.06, "mean_absolute_difference_as_percent_of_the_mean_size": 0.0, "mean_absolute_difference_in_changes_between_members_as_percent_of_their_mean_size": null}}}, {"quantity": "C 1s binding energy from the clean face's vacuum level, in eV", "methods_and_checks": ["Plane-wave PAW DFT in VASP 6.6.1, as the difference of total energies with and without a core hole, corrected on a surface for the hole's periodic images. Each functional takes the same structure, which r²SCAN+rVV10 in our DFT code relaxed, mostly from a learned potential's proposal. Each element's binding energies are tied to one measured line, so the functionals' agreement on their size shows little, and it's their changes between members that test them. The runs have a frozen core, and on our test molecules r²SCAN's 2p shifts of Al, Si, P and S were on average 6 to 7% larger than all-electron PySCF's, by up to 0.6 eV, and some metals' were off by as large a share or more. A small shift whose initial- and final-state parts nearly cancel can be off by a larger one. A member with unlike atoms of an element gives the sort that its note names. Unless the quantity names an element, that atom can be of another element from one member to the next, as the one that binds comes first. Outside metals each face has its own zero, its vacuum level, so a change of binding energy between faces includes that of their potentials, and spectra wouldn't show it as it stands. Members can differ in their site and coverage, and their own records have the known errors."], "members": [{"member": "SiMe2Cl2", "note": "1s of C in C2H6ClSi, bonded to 3 H and Si; its sort is unchecked against measurements", "r²SCAN": 289.77, "HSE06": 289.82, "PBEsol": 289.8}, {"member": "SiMeCl3", "note": "1s of C in CH3Cl2Si, bonded to 3 H and Si; its sort is unchecked against measurements", "r²SCAN": 290.14, "HSE06": 290.2, "PBEsol": 290.17}], "agreement": {"margin": 0.1, "all methods": {"on_each_member's_sign": {"agree": 2, "disagree": 0}, "on_each_pair's_order": {"agree": 1, "disagree": 0}}, "HSE06 against r²SCAN": {"on_each_member's_sign": {"agree": 2, "disagree": 0}, "on_each_pair's_order": {"agree": 1, "disagree": 0}, "mean_difference": 0.055, "mean_absolute_difference_as_percent_of_the_mean_size": 0.0, "mean_absolute_difference_in_changes_between_members_as_percent_of_their_mean_size": 2.7}, "PBEsol against r²SCAN": {"on_each_member's_sign": {"agree": 2, "disagree": 0}, "on_each_pair's_order": {"agree": 1, "disagree": 0}, "mean_difference": 0.03, "mean_absolute_difference_as_percent_of_the_mean_size": 0.0, "mean_absolute_difference_in_changes_between_members_as_percent_of_their_mean_size": 0.0}}}, {"quantity": "shift from the substrate's own line, of a surface atom that the species has changed, in eV", "methods_and_checks": ["Plane-wave PAW DFT in VASP 6.6.1, as the difference of total energies with and without a core hole, corrected on a surface for the hole's periodic images. Each functional takes the same structure, which r²SCAN+rVV10 in our DFT code relaxed, mostly from a learned potential's proposal. Each element's binding energies are tied to one measured line, so the functionals' agreement on their size shows little, and it's their changes between members that test them. The runs have a frozen core, and on our test molecules r²SCAN's 2p shifts of Al, Si, P and S were on average 6 to 7% larger than all-electron PySCF's, by up to 0.6 eV, and some metals' were off by as large a share or more. A small shift whose initial- and final-state parts nearly cancel can be off by a larger one. A member with unlike atoms of an element gives the sort that its note names. Unless the quantity names an element, that atom can be of another element from one member to the next, as the one that binds comes first. Outside metals each face has its own zero, its vacuum level, so a change of binding energy between faces includes that of their potentials, and spectra wouldn't show it as it stands. Members can differ in their site and coverage, and their own records have the known errors."], "members": [{"member": "SiMe2Cl2", "note": "4f7/2 of surface Hf bonded to 6 O, and to Cl of the species; its sort is unchecked against measurements", "r²SCAN": 0.14, "HSE06": 0.15, "PBEsol": 0.13}, {"member": "SiMeCl3", "note": "4f7/2 of surface Hf bonded to 6 O, and to Cl of the species; its sort is unchecked against measurements", "r²SCAN": 0.14, "HSE06": 0.15, "PBEsol": 0.13}, {"member": "SiCl4", "note": "4f7/2 of surface Hf bonded to 6 O, and to Cl of the species; its sort is unchecked against measurements", "r²SCAN": 0.13, "HSE06": 0.13, "PBEsol": 0.11}], "agreement": {"margin": 0.1, "all methods": {"on_each_member's_sign": {"agree": 3, "disagree": 0}, "on_each_pair's_order": {"agree": 0, "disagree": 0, "too_close_to_tell": 3}}, "HSE06 against r²SCAN": {"on_each_member's_sign": {"agree": 3, "disagree": 0}, "on_each_pair's_order": {"agree": 0, "disagree": 0, "too_close_to_tell": 3}, "mean_difference": 0.00667, "mean_absolute_difference_as_percent_of_the_mean_size": 4.9, "mean_absolute_difference_in_changes_between_members_as_percent_of_their_mean_size": null}, "PBEsol against r²SCAN": {"on_each_member's_sign": {"agree": 3, "disagree": 0}, "on_each_pair's_order": {"agree": 0, "disagree": 0, "too_close_to_tell": 3}, "mean_difference": -0.0133, "mean_absolute_difference_as_percent_of_the_mean_size": 9.8, "mean_absolute_difference_in_changes_between_members_as_percent_of_their_mean_size": null}}}]}